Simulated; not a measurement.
{"formula": "BiOI", "space_group": "P4/nmm", "property": "the electronic and static permittivities, Born charges and optical vibrations at Γ", "method": {"name": "the dielectric response, starting from the crystal as relaxed in r²SCAN", "program": "our DFT code", "run_in": "r²SCAN", "as_run": ["Our DFT code calculated the response to a field and the vibrations at Γ by perturbation theory in r²SCAN, for the relaxed crystal."], "by_quantity": ["birefringence: r²SCAN, of the electrons alone, at long wavelengths; in size", "refractive index: r²SCAN, of the electrons alone, at long wavelengths"], "in_general": "Perturbation theory gives the electronic permittivity and, except in most magnets, the Born charges. Where it can't take the ground state's functional, another stands in. Harmonic vibrations give the ions' part. Against measurements, r²SCAN's electronic permittivity was typically 5% off (HSE06's 2%), at worst 31% high or 66% low, and the top frequency 3%. Across 120 crystals, r²SCAN's static permittivity was typically 4% off below 20, and 21% above. Our DFT code gives the electrons' response and force constants. A repeat uses VASP. Our own scripts take slopes where runs give only forces or Berry phases, impose symmetry and sum rules, find the modes, and apply Gonze and Lee's formulas."}, "notes": ["Our DFT code calculated the response to a field and the vibrations at Γ by perturbation theory in r²SCAN, for the relaxed crystal."], "values": {"electronic_permittivity": 6.58, "static_permittivity": 72.5, "refractive_index": 2.565, "birefringence": 0.511, "lowest_optical_vibration_at_Γ_in_cm⁻¹": 38, "highest_vibration_at_Γ_without_the_longitudinal_shift_in_cm⁻¹": 450, "highest_vibration_at_Γ_with_the_longitudinal_shift_in_cm⁻¹": 492}, "structure": {"origin_choice": 2, "cell": {"a": 4.005, "c": 9.614}, "sites": [["Bi", "2c", 0.25, 0.25, 0.1267], ["O", "2a", 0.75, 0.25, 0], ["I", "2c", 0.25, 0.25, 0.6794]], "relaxed_in": "r²SCAN", "starting_structure": "a measured one from the Crystallography Open Database"}, "notes_on_the_results": {"notes": ["Electronic permittivity ε∞, with the ions held: 7.42 in the plane of a and b and 4.90 along c, with a mean of 6.58. Well below the gap and above the vibrations, the mean gives a refractive index of 2.565, and the birefringence is 0.511, with the lower index for a field along c.", "Born charges in e, as means over directions: Bi +4.98 (principal values +2.97, +5.98 and +5.98), O −3.27 (principal values −3.87, −3.87 and −2.07), I −1.71 (principal values −2.11, −2.11 and −0.90).", "Static permittivity, with the ions free and the cell held: 105 in the plane of a and b and 7.06 along c, with a mean of 72.5. Of the 65.9 that the ions add to the mean, 58.1 comes from the vibration at 38 cm⁻¹ (kinetic energy 61% I and 39% Bi) and 7.11 from that at 238 cm⁻¹ (95% O). The polar vibrations' mean frequency, weighted by what each adds and taken over inverse squares, is 40 cm⁻¹.", "Optical vibrations at Γ, without the longitudinal shift, in cm⁻¹: 38* (×2), 48 (×2), 63 (×2), 83, 97*, 154, 238* (×2), 361, 395 (×2), 450*. Those marked * are infrared-active. The lowest one's kinetic energy is 61% I and 39% Bi, and the highest one's 94% O. With the field that a long polar wave brings, the highest frequency in any direction is 492 cm⁻¹."]}, "run_times": {"this_calculation": ["Our DFT code, r²SCAN DFPT Γ-point phonons, permittivity and Born charges with their ground state (6 atoms, 100 k-points, further k-points of its own for the field's response): 76 s on 4 vCPUs (AMD EPYC).", "Our DFT code, r²SCAN DFPT Γ-point phonons with their ground state (6 atoms, 384 k-points): 22 s on 16 vCPUs (AMD EPYC).", "Together these used 11 vCPU-minutes."]}}